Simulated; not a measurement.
{"formula": "CaScZr2N4", "space_group": "Imma", "property": "orbital make-up of the electronic states", "method": {"name": "r²SCAN, with Löwdin's projections of the states", "program": "our DFT code", "known_error": "In our tests on 61 crystals, our DFT code and VASP agreed within 0.05 eV on a centre and 1 point on a share nine times in ten, but another choice of orbitals often changes a share by 10 to 60% of itself, and typically moves a centre by 0.1 eV, or by 0.3 for an early metal's d and 0.7 for a metal's p."}, "notes": ["Our DFT code projects the states on free atoms' orbitals, made orthogonal by Löwdin's method, and our own script averages over energy, so counts and shares are approximate.", "A shell's centre is the mean energy of the middle 80% of its filled states, over all its element's atoms, and its marks are the means around their 10% and 90% points. Its count includes its share of the bonds, so a formally empty shell has one too.", "What a shell has below the lowest energy that is counted, as in the 2s bands of N, O and F, is left out, so its count can be short.", "Energies are from the Fermi level, and states are counted down to −12 eV. A shell may have gaps between its marks, so its centre is a mean and needn't be a level. Weight in a distant band can pull a mark far out, and the centre too.", "Densities of states are of both spins, and are converged to about 5%, except beside narrow peaks and in dips. Those at the Fermi level are averaged over about 0.1 eV, so beside a steep edge they take in its tail.", "The rest of the states lies in shells that aren't named, such as most elements' outer s, or in no orbital, as between the atoms. Most metals' empty p shells aren't projected on, so their neighbours' counts and shares take in part of that weight.", "The empty d shell of Ca is projected on for the shares, and not for the counts.", "The d shells of Ca and Sc are wide enough to take in part of the neighbours' states, so their weight in the filled states and at the Fermi level can be too high."], "structure": {"cell": {"a": 6.516, "b": 6.58, "c": 9.262}, "sites": [["Ca", "4c", 0.25, 0.25, 0.25], ["Sc", "4a", 0, 0, 0], ["Zr", "4b", 0, 0, 0.5], ["Zr", "4d", 0.25, 0.25, 0.75], ["N", "8h", 0, 0.019, 0.7469], ["N", "8i", 0.2476, 0.25, 0.5078]], "relaxed_in": "r²SCAN", "starting_structure": "a calculated one from the Alexandria database"}, "values": {"filled_shells": {"Sc 3d": {"electrons_per_atom": 1.5, "centre_eV": -3.61, "lower_mark_eV": -5.4, "upper_mark_eV": -0.6}, "Zr 4d": {"electrons_per_atom": 2.2, "centre_eV": -4.33, "lower_mark_eV": -5.8, "upper_mark_eV": -1.6}, "N 2p": {"electrons_per_atom": 4.3, "centre_eV": -4.07, "lower_mark_eV": -5.5, "upper_mark_eV": -2.7}}, "states_at_the_fermi_level_per_eV_per_atom": 0.16, "mean_states_per_eV_per_atom_in_ranges_from_the_fermi_level": {"−1.5 to 0 eV": 0.083, "−0.3 to 0 eV": 0.14, "0 to 0.3 eV": 0.19, "0 to 1.5 eV": 0.28}, "shares_at_the_fermi_level_percent": {"Zr 4d": 47, "Sc 3d": 23, "N 2p": 19, "Ca 3d": 8, "the rest": 3}, "states_at_the_fermi_level_per_eV_per_atom_of_its_element": {"Ca 3d": 0.1, "Sc 3d": 0.29, "Zr 4d": 0.3, "N 2p": 0.058}}, "ground_state": {"method": "r²SCAN", "program": "our DFT code", "energy_above_hull_meV_per_atom": 32, "magnetic_order": "none"}, "notes_on_the_results": {"notes": ["Within 1.5 eV of the Fermi level the density of states, per eV and atom and averaged over about 0.1 eV, is highest (0.41) at the upper end of that range. Within 1.5 eV of the Fermi level it is lowest (0.007) at the lower end of that range."]}, "run_times": {"this_property": ["Our DFT code, r²SCAN single point with density of states, 2 runs (16 atoms, 7×7×7 k-mesh, 13×13×13 k-mesh for the density of states): 34 to 35 s each on 16 vCPUs (AMD EPYC).", "Of these, the runs added for the analysis of the shells (methods run: r²SCAN) used 9.1 vCPU-minutes.", "Of these, the runs added for the analysis of the Fermi level (methods run: r²SCAN) used 9.3 vCPU-minutes.", "A calculation may also rest on runs that weren't added for it."]}}